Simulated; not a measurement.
{"formula": "BaSn", "space_group": "I4_1/amd", "property": "electric field gradients and quadrupole couplings", "method": {"name": "r²SCAN", "program": "dft", "known_error": "In our tests on 74 crystals, 83 quadrupole couplings of various elements lay typically 10% from the measured ones, and within 25% four times in five, though small ones can be far off."}, "notes": ["The gradients are for atoms at rest. Vzz is the tensor's principal value of largest size. A coupling is the size of eQVzz/h, for the isotope's tabulated quadrupole moment Q (Stone, IAEA, INDC(NDS)-0833, 2021).", "Spin–orbit coupling is left out, which can move the gradients at and beside Sn. In our tests it moved some heavy elements' by next to nothing, and Bi's in Bi₂Se₃ by over half."], "caution": "Some of these results are doubtful; see the notes after them.", "structure": {"origin_choice": 2, "cell": {"a": 5.044, "c": 25.319}, "sites": [["Ba", "8e", 0, 0.25, 0.0674], ["Sn", "8e", 0, 0.25, 0.2153]], "relaxed_in": "r²SCAN", "starting_structure": "a calculated one from the Alexandria database"}, "values": {"sites": {"Ba": {"Vzz_1e21_V_per_m2": -3.43, "asymmetry": 0.71, "Vzz_axis": "at right angles to c", "isotope": "137Ba", "quadrupole_coupling_size_MHz": 19.6, "highest_NQR_line_MHz": 10.6}, "Sn": {"Vzz_1e21_V_per_m2": -21.8, "asymmetry": 0.8}}}, "ground_state": {"method": "r²SCAN", "program": "dft", "energy_above_hull_meV_per_atom": 36, "magnetic_order": "none"}, "notes_on_the_results": {"notes": ["At Sn, a coarser mesh of k-points may change the gradient by up to a quarter, or by 0.04 × 10²¹ V/m² where it is small.", "Where the asymmetry is near 1, Vzz's sign and axis say little.", "The remaining notes are on the crystal's structure and ground state.", "The crystal lies 36 meV per atom above another structure of this formula, a measured one (COD 2311052) in space group Cmcm."]}, "run_times": {"this_property": ["r²SCAN single point with electric field gradients (8 atoms, 1,600 k-points): 18 s on 16 vCPUs (AMD EPYC).", "r²SCAN single point with electric field gradients (8 atoms, 675 k-points): 29 s on 4 vCPUs (AMD EPYC).", "Together these used 6.7 vCPU-minutes."]}}